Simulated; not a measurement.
{"formula": "Mn0.75In0.25Pd3", "space_group": "I4/mmm", "property": "random alloy", "of": {"alloy": "Mn1-xInxPd3", "x": 0.25}, "method": {"name": "r²SCAN on a special quasirandom cell of 64 atoms, at 0 K and without the entropy of mixing", "program": "The DFT code, and icet 4.0 for the arrangement", "known_error": "We have no test on such alloys, and in our tests on eight alloys of two metals, the mixing energy missed the measured or fitted one by 17 meV per atom on average, and by 48 in Cu–Au."}, "notes": ["In our tests on metals, r²SCAN made strong magnets' moments 14% too large on average, and gave moments to many that have no magnetic order, which can also shift a mixing energy.", "The cell holds only 4 In atoms, so it is a rough stand-in for a random alloy.", "The distances are means over each shared site's 12 nearest atoms."], "structure": {"cell": {"a": 3.932, "c": 15.681}, "sites": [[{"Mn": 0.75, "In": 0.25}, "4e", 0, 0, 0.1243], ["Pd", "4c", 0, 0.5, 0], ["Pd", "4d", 0, 0.5, 0.25], ["Pd", "4e", 0, 0, 0.3746]], "relaxed_in": "r²SCAN", "starting_structure": "one between the relaxed MnPd3 and Pd3In, both begun in the structure of MnPd3, which is a measured one from the Crystallography Open Database"}, "values": {"mixing_energy_meV_per_atom": 6.5, "interaction_parameter_eV_per_shared_site": 0.139, "formation_energy_eV_per_atom": -0.392, "net_spin_moment_μB_per_atom": null, "mean_sizes_of_spin_moments_in_atomic_spheres_μB": {"Mn": 4.2, "Pd": 0.1}, "density_g_per_cm3": 10.66, "volume_Å3_per_atom": 15.15, "volume_above_vegards_law_percent": 0.1, "mean_nearest_neighbour_distances_Å": {"Mn–Pd": 2.77, "In–Pd": 2.8}}, "ground_state": {"method": "r²SCAN", "program": "dft", "energy_above_hull_meV_per_atom": 7}, "notes_on_the_results": {"notes": ["The mixing energy takes the end members on the cell's own k-points, and would be 6.4 meV per atom with them on their usual meshes. In our tests on small cells of metals, the k-points left errors of up to 4 meV per atom in the mixing energy.", "The cell's spins were started in the antiferromagnetic order that was found for MnPd3. No other start was tried, so a lower state may exist, and a real alloy's spins may be disordered. The mixing energy is taken from each end member's own lowest state, which for Pd3In has no moments.", "The cell's net moment of 0.17 μB per atom doesn't count as a value, since it depends on how this one arrangement shares the atoms between the two directions of spin.", "The structure is the supercell's average, in MnPd3's symmetry, and the atoms lie up to 0.05 Å from its sites. A learned potential took the relaxation's first steps, and DFT finished it.", "The formation energy is relative to tetragonal In, antiferromagnetic δ-Mn (lower in r²SCAN than its usual form) and fcc Pd (ferromagnetic in r²SCAN, unlike the real metal; the moments lower that metal by about 10 meV per Pd atom).", "Another structure of this formula, one from Alexandria in space group P4/mmm, lies 5 meV per atom above the crystal, which counts as a tie, and has nearly the same volume."]}, "run_times": {"this_property": ["r²SCAN single point, 8 runs (spin-polarised): from 7 s (8 atoms, 64 k-points) to 23 s (8 atoms, 800 k-points) on 4 vCPUs (AMD EPYC), summing to 2.2 min.", "r²SCAN single point, 5 runs (16 atoms, spin-polarised): from 11 s (200 k-points, light settings) to 22 s (288 k-points, light settings) on 16 vCPUs (AMD EPYC), summing to 82 s.", "r²SCAN relaxation, 2 runs (spin-polarised): 12 s (8 atoms, 400 k-points, 6 steps) and 19 s (16 atoms, 196 k-points, 5 steps) on 16 vCPUs (AMD EPYC).", "r²SCAN relaxation (16 atoms, 196 k-points, spin-polarised, 5 steps): 2.9 min on 16 vCPUs (AMD EPYC).", "r²SCAN single point, 2 runs (16 atoms, 392 k-points, spin-polarised): 99 s to 1.9 min each on 16 vCPUs (AMD EPYC).", "r²SCAN single point with band energies (16 atoms, 392 k-points, bands at 111 k-points, spin-polarised): 40 s on 16 vCPUs (AMD EPYC).", "The learned potential PET-MAD, first guess at the structure, which DFT may not use (8 atoms): 15 s on 4 vCPUs (AMD EPYC).", "r²SCAN single point, 6 runs (8 atoms): from 8 s (64 k-points, spin-polarised) to 79 s (960 k-points) on 4 vCPUs (Intel Xeon), summing to 2.4 min.", "r²SCAN single point, 2 runs (spin-polarised): 1.8 min (16 atoms, 480 k-points) and 6.8 min (64 atoms, 120 k-points) on 16 vCPUs.", "r²SCAN relaxation (8 atoms, 400 k-points, 5 steps): 19 s on 4 vCPUs (Intel Xeon).", "r²SCAN relaxation (64 atoms, 60 k-points, spin-polarised, 4 steps): 17 min on 16 vCPUs (Intel Xeon).", "r²SCAN single point with band energies (8 atoms, 400 k-points, bands at 172 k-points): 29 s on 4 vCPUs (Intel Xeon).", "The learned potential PET-OMat, relaxations of the shaken end members, with the choice of their supercell (64 atoms): 22 s on 4 vCPUs (AMD EPYC).", "icet and the learned potential PET-OMat, search for a special quasirandom structure, and its relaxation to start DFT from (64 atoms): 25 s on 4 vCPUs (AMD EPYC).", "Together these used 9.6 vCPU-hours.", "Its runs, timed or not, include those on its pure end members."]}}